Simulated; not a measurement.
{"step": "Si2H6* → SiH3SiH2* + H*", "covered_by": "PF3*, 5 in the cell, or 3.7 a nm²", "face": "Mo₃Si(110)", "about": "Part of a network of reactions for the thermal atomic layer deposition of Mo3Si on itself. The slab was cut from the crystal at rev-vdW-DF2's lattice (a = 4.891 Å), and is 6.7 Å thick, with its lowest 44% of atoms held and Si outermost. In rev-vdW-DF2 it had the lowest surface energy of 15 endings of 5 low-index faces that aren't polar, each in its smallest cell, at chemical potentials midway between those of the film's equilibria with its two neighbouring solids. In rev-vdW-DF2's tests of this slab with Cl, CO and an adatom, a finer k-mesh than the energies' moved an energy of adsorption by up to 0.008 eV (0.5%), a wider cell (where the site was the same) by 0.005 eV (0.3%), and more held layers by 0.05 eV (3.1%), where the percentages are of those energies' mean size.", "method": "Plane-wave PAW DFT in our DFT code. rev-vdW-DF2 made the structures and vibrations, from starts that learned potentials proposed, and r²SCAN+rVV10, optB88-vdW and RPBE are single points on those structures. optB88-vdW is close kin to rev-vdW-DF2, so their agreement shows little. RPBE has no dispersion, so it binds large fragments too weakly, to the slab and to each other. A star marks what is adsorbed. Energies are electronic, with no zero-point energy unless they say so. PET-MAD ran with D3 dispersion. The slab is Mo48Si24, with its lowest 32 atoms held, in a cell of 1.35 nm² by 25 Å, with a dipole correction. Its k-mesh is 2×2 shifted for structures and 3×3 shifted for energies, which are extrapolated from a Gaussian smearing of 0.2 eV. Each energy had a search for lower electronic states. rev-vdW-DF2's also tested for a magnet, and the other methods have spin only where it found one. In a bond or a structure the slab's atoms are marked (s) and the layer's (l), and z is from the slab's highest atom under the layer alone. Atoms count as bonded within 1.22 times the sum of their covalent radii plus 0.1 Å, and hollows of different stacking aren't told apart. Wavenumbers are with the slab held still, so by the reduced mass the stretch of a bond to one of its atoms is too low, by up to about half where that atom is much the lighter. The layer is held still too, so the stretch of a heavy atom's bond to one of its light atoms can be several times too low. The layer's copies are spectators, and whatever the equation names is added to them. Every structure has that same count, which stay whole on the slab but are arranged anew, and its energy is taken against the layer alone, as its own search arranged it, which needn't be the lowest way. What is added can squeeze the spectators into the rest of a small cell, which can cost more than on a wide face at this coverage. Only a metal atom that is added, bare or in a complex, may bond to spectators, and not if one of its ligands is their like. Any other bond to one counts as another species, and so as another step. Whether such a layer would form, or last at a process's temperature, isn't tested here. Each reactant and product is at its lowest found, in a cell of its own with the whole layer. But Si2H6* was sought by landing the free molecule, so a lower form may lie behind a barrier. A path may pass through such a form, and the values still count from the given one.", "the_layer_alone_in_rev-vdW-DF2": {"copies_by_their_bonds": {"P to 1 Mo": 5}}, "search": "The learned potential PET-MAD began 18 scans and 40 guesses with the bonds half made, tried tops in 64 further arrangements of the spectators, and refined the lowest. DFT tried 2 of its lowest paths, and a lower one may exist. Moves between sites, of the spectators too, are taken to be faster than the step.", "known_errors": ["Against 15 barriers of small molecules on Ru, Rh, Ir and NiAl, derived from measurements (three are those of functionals that match molecular beams, one of them RPBE), the mean absolute error was 0.41 eV (46% of the mean size) in rev-vdW-DF2, 0.50 (55%) in r²SCAN+rVV10, 0.35 (39%) in optB88-vdW and 0.16 (18%) in RPBE. On average rev-vdW-DF2 put the 7 from the gas 0.56 eV (77%) too low, the 5 splittings on the surface 0.29 eV (31%) too low and the 3 recombinations 0.28 eV (22%) too high. In rev-vdW-DF2, 29 differences between them of over 0.2 eV (0.87 on average) were 58% off, and 86% had the right sign. So rev-vdW-DF2 missed our pass mark (0.2 eV and 25%, with differences under 50% off and 85% right in sign). RPBE met it. Trends between faces are barely tested. No measured case had a halogen, a precursor or a large ligand, or was on Mo or a silicide.", "That check is of clean faces. Among spectators only two values were checked, water's binding among O on Ru and CO's barrier to burning among O on Rh (with 0.44 of a layer, against the measured 0.5), and the mean absolute error was 0.18 eV (20% of the mean size) in rev-vdW-DF2, 0.33 (37%) in r²SCAN+rVV10, 0.18 (21%) in optB88-vdW and 0.27 (30%) in RPBE. These are too few for a pass.", "A lower arrangement may exist. A fragment that is no step's reactant has seldom had such a start.", "Of 161 random states and tops on covered faces, a search twice as long from another seed found one lower by over 0.1 eV for 29 (18%), by 1.12 eV at most, and only a higher one for 25. It found one for 1 of the 2 that had none.", "In 14 random cases with no spin in the narrower cells, VASP's r²SCAN+rVV10 gave the saddles' heights over their two ends within 0.008 eV of this program's on average (1.0% of their mean size), and 0.04 eV at worst."], "outcome": "The top is a saddle that was converged on DFT's forces, with a negative curvature along its mode. DFT relaxations from its two sides gave the structures before and after it. Those could stop at 0.05 eV/Å, so either may be a shelf and no true minimum.", "top_above_the_reactants_eV": {"covered": {"rev-vdW-DF2": 0.12, "r²SCAN+rVV10": 0.14, "optB88-vdW": 0.13, "RPBE": 0.13, "range": "0.02 eV, 15% of their mean size (0.02 eV without RPBE)"}, "clean": {"rev-vdW-DF2": 0.33, "r²SCAN+rVV10": 0.4, "optB88-vdW": 0.28, "RPBE": 0.21}}, "top_above_the_free_molecule_eV": {"covered": {"rev-vdW-DF2": -0.81, "r²SCAN+rVV10": -0.9, "optB88-vdW": -0.74, "RPBE": 0.41, "range": "1.31 eV, 183% of their mean size (0.16 eV without RPBE)", "signs": "differ, but only by RPBE's"}, "clean": {"rev-vdW-DF2": -1.39, "r²SCAN+rVV10": -1.46, "optB88-vdW": -1.25, "RPBE": -0.61}}, "top_above_the_products_eV": {"covered": {"rev-vdW-DF2": 0.67, "r²SCAN+rVV10": 0.77, "optB88-vdW": 0.52, "RPBE": 0.38, "range": "0.39 eV, 67% of their mean size (0.25 eV without RPBE)"}, "clean": {"rev-vdW-DF2": 0.75, "r²SCAN+rVV10": 0.88, "optB88-vdW": 0.56, "RPBE": 0.52}}, "reaction_energy_eV": {"covered": {"rev-vdW-DF2": -0.55, "r²SCAN+rVV10": -0.63, "optB88-vdW": -0.39, "RPBE": -0.24, "range": "0.39 eV, 86% of their mean size (0.24 eV without RPBE)", "signs": "agree"}}, "rise_of_the_top_from_the_clean_face_eV": {"rev-vdW-DF2": 0.58, "r²SCAN+rVV10": 0.56, "optB88-vdW": 0.51, "RPBE": 1.02, "range": "0.51 eV, 76% of their mean size (0.07 eV without RPBE)", "signs": "agree"}, "entrance": "PET-MAD pressed the molecule through the layer onto the slab and lifted it off in several ways, and DFT relaxed only the highest point of the lowest one or two, with the height of its centre held and springs that keep its bonds from stretching far, which can raise it. A point whose layer then moved by over 0.8 Å is passed over, so the easiest way in may be lower. It lay 4.6 Å from the slab, and at -0.19 eV against the free molecule in rev-vdW-DF2. So no clear barrier over the gas was seen, but the potential may hide one further in.", "rates": {"about": "By transition-state theory, at kT/h over the highest in free energy of the top and the two sides, with no tunnelling, diffusion or count of equivalent paths. Where two fragments meet, a constant is per site, and is to be multiplied by both coverages. The adsorbate's atoms vibrate harmonically on a rigid slab, with imaginary modes and those under 50 cm⁻¹ raised to that, which understates the entropy of what is loosely bound. They leave out the layer's own vibrations and the entropy of its arrangements.", "°C": [200, 300, 400], "forward": {"rev-vdW-DF2_zero_point_change_to_the_top_eV": -0.07, "rev-vdW-DF2_prefactor_over_the_top_at_300_°C_per_s": "1.2e+13", "log10_rate_constant_per_s": {"rev-vdW-DF2": [12.4, 12.6, 12.7], "r²SCAN+rVV10": [12.2, 12.4, 12.6], "optB88-vdW": [12.4, 12.5, 12.7], "RPBE": [12.3, 12.5, 12.7], "range": [0.2, 0.2, 0.1], "range_without_RPBE": [0.2, 0.2, 0.1]}}, "backward": {"rev-vdW-DF2_zero_point_change_to_the_top_eV": -0.04, "rev-vdW-DF2_prefactor_over_the_top_at_300_°C_per_s": "8.5e+13", "log10_rate_constant_per_s": {"rev-vdW-DF2": [7.1, 8.4, 9.2], "r²SCAN+rVV10": [6.1, 7.5, 8.5], "optB88-vdW": [8.7, 9.7, 10.4], "RPBE": [10.3, 11.0, 11.5], "range": [4.2, 3.5, 3.0], "range_without_RPBE": [2.6, 2.2, 1.9]}}, "from_the_gas": {"about": "Of an ideal gas that is trapped at every collision, and then either leaves or takes this step, on 15 sites a nm². It assumes a free way to where the path begins, which may be a ready hole in the layer, so the real chance may be orders of magnitude lower.", "collisions_per_site_and_s_at_10_Pa": [10000.0, 9300.0, 8600.0], "log10_chance_per_collision_if_the_way_in_is_free": {"rev-vdW-DF2": [0.0, 0.0, 0.0], "r²SCAN+rVV10": [0.0, 0.0, 0.0], "optB88-vdW": [0.0, 0.0, 0.0], "RPBE": [-8.5, -7.7, -7.1], "range": [8.5, 7.7, 7.1], "range_without_RPBE": [0.0, 0.0, 0.0]}}}, "in_rev-vdW-DF2": {"apart": {"Si2H6*": "Si to 2 Mo and 2 Si; H to 1 Mo (×2)", "H*": "H to 1 Mo", "SiH3SiH2*": "Si to 2 Mo and 1 Si; H to 1 Mo (×2); Si to 2 Mo and 2 Si"}, "along_the_path": {"before": {"eV_against_the_top_on_the_structures_mesh": -0.12, "parting_Si1–H2_Å": 1.73, "bonded": "Si to 2 Mo and 2 Si; H to 1 Mo (×2)"}, "top": {"eV_against_the_top_on_the_structures_mesh": 0.0, "parting_Si1–H2_Å": 2.25, "bonded": "Si to 2 Mo and 2 Si; H to 1 Mo (×2)"}, "after": {"eV_against_the_top_on_the_structures_mesh": -0.02, "parting_Si1–H2_Å": 2.56, "bonded": "Si to 2 Mo and 2 Si; H to 1 Mo and 1 Si; H to 1 Mo"}}, "at_the_top": {"bonds_to_the_slab_Å": {"Si1–Mo(s)": [2.55, 2.78], "Si1–Si(s)": [2.74, 2.75], "H2–Mo(s)": [1.8], "H4–Mo(s)": [1.87]}, "own_bonds_Å": {"Si1–H3": 1.51, "Si1–H4": 1.68, "Si1–Si5": 2.37, "Si5–H6": 1.49, "Si5–H7": 1.5, "Si5–H8": 1.49}, "bader_charge_e": -0.33, "bader_charges_e": {"Si1": 0.99, "H2": -0.3, "H3": -0.61, "H4": -0.54, "Si5": 2.03, "H6": -0.63, "H7": -0.63, "H8": -0.63}, "work_function_eV": {"the_layer_alone": 5.36, "with_it": 5.16}, "wavenumbers_cm-1": "496i 64 89 138 179 208 250 425 472 476 545 603 676 733 827 907 916 1276 1380 1556 2040 2138 2158 2170", "to_the_nearest_spectators_Å": ["H3–F(l) 2.84", "H2–F(l) 2.87", "Si5–F(l) 3.20"], "structure_Å": "Si1 0.00 0.00 1.72; H2 0.88 -1.98 1.13; H3 -1.24 -0.32 2.53; H4 -0.48 1.58 1.44; Si5 1.63 0.00 3.44; H6 1.68 1.31 4.14; H7 1.13 -1.05 4.39; H8 2.98 -0.39 2.95; Mo(s) 0.33 -1.30 -0.45; Mo(s) -0.46 1.71 -0.42; Si(s) -2.06 -0.45 -0.03; Si(s) 1.95 0.83 -0.04; F(l) -2.77 -2.70 2.32; F(l) 0.64 -4.66 2.13; F(l) 3.67 2.10 2.16"}}, "notes": ["In RPBE the reactant lies above the free molecule at this structure, so barriers and rates from that state mean little there."], "run_times": ["a search for a fragment's layers with the learned potential PET-MAD (120 atoms): 2,661 s on 16 vCPUs (AMD EPYC).", "anneals by molecular dynamics, and relaxations with a learned potential, and not DFT (92 atoms): 115 s on one shared H100.", "relaxations with a learned potential, and not DFT (92 atoms): 2 s on one shared H100.", "rev-vdW-DF2 relaxation of a slab in our DFT code, 5 runs (92 atoms): 112 to 272 s each on 16 vCPUs (AMD EPYC, Intel Xeon).", "rev-vdW-DF2 single point on a slab in our DFT code, with a search for lower electronic states, 4 runs (92 to 100 atoms): 53 to 733 s each on 16 vCPUs (AMD EPYC, Intel Xeon).", "a search for a fragment's poses with the learned potential PET-MAD (80 atoms): 496 s on 16 vCPUs (AMD EPYC).", "a search for a step's saddles with the learned potential PET-MAD, 2 runs (80 to 100 atoms): 920 to 943 s each on 16 vCPUs (AMD EPYC, Intel Xeon).", "a search for a fragment's poses among spectators with the learned potential PET-MAD (100 atoms): 1,246 s on 16 vCPUs (Intel Xeon).", "rev-vdW-DF2 search for a saddle and its ends in our DFT code, with the learned potential PET-MAD choosing the steps (100 atoms): 738 s on 16 vCPUs (Intel Xeon).", "r²SCAN+rVV10 single point on a slab in our DFT code, with a search for lower electronic states, 2 runs (92 to 100 atoms): 255 to 462 s each on 16 vCPUs (AMD EPYC, Intel Xeon).", "optB88-vdW single point on a slab in our DFT code, with a search for lower electronic states, 2 runs (92 to 100 atoms): 65 to 302 s each on 16 vCPUs (AMD EPYC, Intel Xeon).", "RPBE single point on a slab in our DFT code, with a search for lower electronic states, 2 runs (92 to 100 atoms): 54 to 156 s each on 16 vCPUs (AMD EPYC, Intel Xeon).", "rev-vdW-DF2 force constants of an adsorbate by finite differences in our DFT code, 2 runs (100 atoms): 325 to 1,059 s each on 16 vCPUs (AMD EPYC, Intel Xeon)."]}